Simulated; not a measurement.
{"formula": "Cu2ZnGeS4", "space_group": "I-42m", "property": "point defect", "of": {"defect": "Li on Zn's site"}, "method": {"name": "r²SCAN supercell at one k-point, searched from several starting structures in PBEsol, corrected for its size, and set against HSE06's band edges", "program": "VASP 6.6.1, with our DFT code for the band edges and the permittivity, and pydefect 0.10.1 for the correction", "known_error": "Twenty-four acceptors' levels were 0.26 eV from measured ones on average, and mostly too deep; formation energies were 0.5 eV off for Schottky and Frenkel pairs, nearly all in halides, and a like calculation of neutral oxygen vacancies was 0.8 eV off."}, "notes": ["Charges from +1 to −1 were calculated, in a supercell of 48 atoms whose images lie 9.9 Å apart. There, at one mean-value k-point, away from Γ, VASP relaxed six defect structures with PBEsol, and then, with r²SCAN, the best at each charge that the defect held. A relaxation stops, often at its first step in the second functional, once it is predicted to gain under 4 meV more in the first or 8 meV in the second, and that gain is counted. One that runs out of steps may have up to 50 meV left. The size correction (after Kumagai and Oba) uses a static permittivity of 10.0 to 10.7 by axis.", "Only the nearest neighbours are listed, so longer bonds may be left out.", "The remaining notes are on the crystal's structure and ground state.", "r²SCAN puts Cu's and Ag's filled d levels too high, so such a compound's gap is typically 0.6 to 1.1 eV too narrow, and can close."], "caution": "Some of these results are doubtful; see the notes after them.", "values": {"host_band_gap_eV": 1.64, "stable_charges": [0, -1], "transition_levels": [{"charges": "0/-1", "above_valence_band_eV": 0.09, "below_conduction_band_eV": 1.55, "kind": "shallow acceptor"}], "formation_energy_with_fermi_level_at_valence_band_top_eV": {"0": 0.8, "-1": 0.88}, "formation_energy_with_fermi_level_in_mid_gap_eV": 0.06, "growth_for_these_energies": {"favours_the_defect": "most", "chemical_potentials_from_elements_at_0_K_eV": {"Li": -2.2, "Zn": -1.31}, "in_equilibrium_with": ["solid ZnS from the Materials Project", "solid Cu₅Ge₂S₇ (structure by analogy)", "solid Li₂ZnGeS₄"]}}, "structure": {"cell": {"a": 5.28, "c": 10.626}, "sites": [["Cu", "4d", 0, 0.5, 0.25], ["Zn", "2a", 0, 0, 0], ["Ge", "2b", 0, 0, 0.5], ["S", "8i", 0.2422, 0.2422, 0.373]], "relaxed_in": "r²SCAN", "starting_structure": "a calculated one from the Materials Project"}, "ground_state": {"method": "r²SCAN", "program": "our DFT code", "energy_above_hull_meV_per_atom": 0, "magnetic_order": "none"}, "notes_on_the_results": {"notes": ["Aligned by the mean electrostatic potential, HSE06's valence-band top lies 0.67 eV below r²SCAN's, and its conduction-band bottom 0.16 eV above r²SCAN's, whose gap is 0.80 eV with the supercell's settings. Unless it is said below, a deep level stays put while those edges move, so its depth changes by that edge's shift.", "The level (0/−1) is shallow: no deeper state of its hole was found by a search that began in PBEsol, and a hydrogen-like model with a calculated band mass of 0.7 free-electron masses binds it by roughly 0.087 eV.", "At a charge of −1, it has 4 S at 2.40 Å, where Zn had 4 S at 2.35 Å.", "With the Fermi level less than 0.76 eV below the conduction-band bottom its energy is below zero, so it would form until it had pushed the Fermi level back.", "Another form of this crystal is 5 meV per atom lower, so this one may be unstable to a distortion that this supercell can't hold."]}, "run_times": {"this_property": ["Our DFT code, r²SCAN single point (8 atoms, 75 k-points): 4 s on 4 vCPUs (AMD EPYC).", "Our DFT code, HSE06 single point with band energies (8 atoms, 5×5×5 k-mesh, bands at 1 k-point): 28 s on 16 vCPUs (AMD EPYC).", "Our DFT code, r²SCAN single point with band energies (8 atoms, 147 k-points, bands at 4 k-points): 6 s on 4 vCPUs (AMD EPYC).", "Our DFT code, r²SCAN DFPT Γ-point phonons, permittivity and Born charges with their ground state (8 atoms, 245 k-points, 2,400-point non-uniform k-mesh for the field's response in a reduced basis): 9.8 min on 16 vCPUs (AMD EPYC).", "pydefect, finite-size charge corrections, 8 runs: 2 to 4 s each on 4 vCPUs (AMD EPYC), summing to 21 s.", "Its runs, timed or not, include those on the perfect crystal, and any on an element, but not those behind its hull of competing phases."]}}